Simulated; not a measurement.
{"material": "amorphous Be₀.₉Zr₀.₁O₁.₁ on GaN", "family": "amorphous insulators on GaN and silicon carbide", "design": {"channel": "GaN", "host": "Be", "guest": "Zr", "share": 0.1, "nitrogen": 0}, "what": "band alignment of amorphous Be₀.₉Zr₀.₁O₁.₁ on GaN(0001)", "method": "The line-up is the mean of 10 stacks in r²SCAN, and the insulator's edges are the median of 6 vibrating cells in dielectric-dependent PBE0. All were quenched with the learned potential PET-MAD. The channel's edges are HSE06's, with spin–orbit coupling. The code is our DFT code, but for the channel's lattice and spin–orbit shift and the permittivity, which are VASP's. The interfaces are abrupt, with no interlayer. A stack has a gap if r²SCAN gives it over 0.3 eV at its one k-point. The others are averaged in, and the barriers are unsound if they are the majority. The optical permittivity is from r²SCAN in VASP.", "check_against_measurements": {"summary": "Barriers for holes were compared with 18 photoemission values from three groups, mostly of simple oxides on GaN. A change of insulator within one group's values was 0.63 eV off, against 1.03 eV for predicting no change, but among the metal oxides alone it was hardly better than predicting no change. Barriers for electrons failed the same check (1.6 eV off, no better than no change), and oxynitrides, the interface's own dipole and the other properties are unchecked.", "properties": {"barrier for holes": {"bar": "missed, with an error in a change of 0.63 eV, where 0.5 was allowed and predicting no change gives 1.03", "least_change_taken_as_resolved": "0.65 eV"}}, "failed": {"barrier for electrons": "an error in a change of 1.63 eV, against a bar of 0.50 and 1.60 for predicting no change"}}, "known_limit": "Against 12 measured cases on GaN and SiC, ten of this method's conduction edges were within about 0.8 eV, as often high as low. MgO's was about 3 eV too low, and that of an oxide of Al and Ti 1.5 eV too high. So a change in the barrier for electrons between insulators was no better than predicting none.", "caveats": ["By our own rule, a cell is partly crystallised if its cations' strongest Bragg peak is over half a perfect crystal's. Glassy ones have 0.15 to 0.4 of it, and some lie between.", "The hybrid's gaps of these glasses can miss those of real films by about 2 eV either way. Silica's is 9.9 eV against a measured 8.9 (Afanas'ev and Stesmans, 2000), and MgO's barriers on GaN are 2.3 eV for holes and 0.1 for electrons, against a measured 1.2 and 2.8 (Supardan and colleagues, 2019)."], "percent_of_stacks_with_a_gap": 100.0, "channel_gap_ev": 3.154, "values": {"electron_barrier_ev": 2.672, "hole_barrier_ev": 1.781, "insulator_gap_ev": 7.608, "density_g_cm3": 2.885, "optical_permittivity": 2.925}, "standard_errors_of_sampling": {"electron_barrier_ev": 0.14, "hole_barrier_ev": 0.107, "insulator_gap_ev": 0.128, "density_g_cm3": 0.039, "optical_permittivity": 0.031}, "partly_crystallised_but_counted_with_the_rest": {"stacks": "0 of 10", "cells_of_the_glass": "0 of 6"}, "definitions": "The barrier for holes is the channel's valence edge less the insulator's, and that for electrons is the insulator's conduction edge less the channel's. By our own rule, the glass's valence edge passes over one filled level for every 20 anions, which in oxides usually puts it 0.2 to 0.7 eV under the highest, and with nitrogen can put it further. Its conduction edge passes over up to as many empty levels that are spread over fewer than ten atoms.", "run_times": ["r²SCAN and HSE06 on the channel's crystal in our DFT code (4 atoms): 11 s on 16 vCPUs (Intel Xeon).", "melt, quench and vibrations of the glass with PET-MAD, 6 runs (141 atoms): 2,813 to 4,764 s each on 4 vCPUs (AMD EPYC).", "r²SCAN relaxation of the glass in our DFT code, 6 runs (141 atoms): 96 to 371 s each on 16 vCPUs (AMD EPYC, Intel Xeon).", "levels of the glass in our DFT code, once with HSE06 and twice with dielectric-dependent PBE0, 6 runs (141 atoms): 132 to 295 s each on 16 vCPUs (AMD EPYC, Intel Xeon).", "melt and quench of the insulator on the channel with PET-MAD, 10 runs (324 atoms): 792 to 4,879 s each on 16 vCPUs (AMD EPYC, Intel Xeon).", "r²SCAN relaxation of the stack in our DFT code, 10 runs (414 atoms): 320 to 986 s each on 16 vCPUs (AMD EPYC, Intel Xeon)."]}